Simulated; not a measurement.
{"formula": "Zn2V3O8", "space_group": "C2/m", "property": "vacancy", "of": {"defect": "Zn vacancy", "charge": 0}, "method": {"name": "r²SCAN+U (U = 1 eV on V) supercell, relaxed in a fixed cell", "program": "dft", "known_error": ""}, "notes": ["It is in an antiferromagnetic supercell of 104 atoms that repeats every 10.4 Å.", "In the compound the chemical potential of Zn is at most its element's, and wherever it is lower, the vacancy costs less by as much.", "Only the neutral defect was calculated, though in a crystal with a gap a charged one may cost less.", "The remaining notes are on the crystal's structure and ground state.", "r²SCAN+U can choose the wrong magnetic order, or give one to a crystal that really has none.", "A U can give moments to a compound with one d electron that really has none, as it does the metal SrVO₃, and VO₂, whose ions really pair."], "caution": "The crystal's structure or ground state is in some doubt; see the notes after the results.", "values": {"formation_energy_with_its_atom_put_in_its_element_eV": 2.72, "element_as": "hcp Zn (space group P6_3/mmc)", "change_of_net_moment_muB": 2.0}, "structure": {"cell": {"a": 9.859, "b": 5.848, "c": 4.905, "beta": 102.15}, "sites": [["Zn", "4i", 0.2892, 0, 0.9081], ["V", "2a", 0, 0, 0], ["V", "4h", 0, 0.2655, 0.5], ["O", "4i", 0.0997, 0, 0.356], ["O", "4i", 0.3948, 0, 0.6152], ["O", "8j", 0.1189, 0.2281, 0.8552]], "relaxed_in": "r²SCAN+U (U = 1 eV on V)", "starting_structure": "a calculated one from the Alexandria database"}, "ground_state": {"method": "r²SCAN+U", "program": "dft", "energy_above_hull_meV_per_atom": 46, "magnetic_order": "antiferromagnetic"}, "notes_on_the_results": {"notes": ["Relaxing moves the nearest atoms: 5 O by 0.01 to 0.12 Å outwards.", "The crystal's gap in r²SCAN+U is 1.09 eV, and the vacancy leaves no level deep in it, and no free electrons or holes.", "If Zn's charge in the crystal is +2, as was assumed, its vacancy leaves two holes. A U can hold them on single atoms, so relaxations were started with them on chosen atoms, and with none chosen. In the lowest, they go mainly to 1 V at 3.0 Å and 1 V at 3.5 Å from the empty site. The moment within those atoms' spheres is 0.0 μB, against 0.8 in the crystal. Of the three starts, one ended in that state. The start on 1 V at 3.0 Å and 1 V at 3.5 Å ended with them on 1 V at 3.0 Å and 1 V at 3.5 Å, 0.18 eV higher, and with a net moment of 0.0 μB in the cell against the lowest's 2.0. The start on 1 V at 3.0 Å and 1 V at 4.8 Å ended with them on 1 V at 3.0 Å and 1 V at 4.8 Å, 0.26 eV higher. No start put a lone hole on a single anion. Other placements may be lower.", "A learned potential (PET-OMat) gave DFT its first guess, and found no other low minimum by pushing the atoms around this vacancy. Two further starting structures for DFT had a new bond between two of the vacancy's anions. Those gave no clearly lower form. Also relaxed: the same site from a starting structure with bonded anions, 3.94 eV higher (its largest move is O's 0.66 Å and its shortest new contact is O–O at 1.45 Å).", "The remaining notes are on the crystal's structure and ground state.", "Another structure of this formula, one from the Materials Project in space group P31c, lies 18 meV per atom below the crystal."]}, "run_times": {"this_property": ["The learned potential PET-OMat, relaxations of a supercell with a vacancy (103 atoms, 1 defect position): 93 s on 16 vCPUs (AMD EPYC).", "r²SCAN+U relaxation in a fixed cell, 10 runs (8 k-points, spin-polarised): from 3.6 min (104 atoms, 7 steps) to 9.6 min (103 atoms, 12 steps) on 16 vCPUs (AMD EPYC), summing to 67 min.", "r²SCAN+U single point, 4 runs (spin-polarised): from 9 s (26 atoms, 32 k-points) to 2.1 min (103 atoms, 18 k-points) on 16 vCPUs (AMD EPYC), summing to 4.5 min.", "Together these used 20 vCPU-hours.", "Its runs, timed or not, include those on the perfect crystal, but not any shared ones behind its element's energy."]}}